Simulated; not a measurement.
{"formula": "CaMn2O4", "space_group": "Fddd", "property": "relaxed structure and formation energy", "method": {"name": "r²SCAN+U (U = 1.7 eV on Mn)", "program": "dft", "known_error": "On oxides and halides with a U in our tests, it missed measured formation enthalpies by 0.03 eV per atom and volumes by 1% on average. Its competing phases and elements may have used any of our builds. Put on one zero, their energies agreed within 0.13 meV per atom in nine of ten, but about one magnetic run in fifty ended in another state."}, "notes": ["A learned potential took the relaxation's first steps, and DFT finished it. No distortion of lower symmetry was looked for, except any that an order of spins or orbitals brings, so the crystal may be unstable against one.", "The hull is built from a list of measured and predicted phases of these elements, in the same method. Most of those were relaxed by a learned potential and then loosely by DFT, which in a few left the potential's cell as it was.", "The energies of the metals with a U, and of O₂, F₂ and Cl₂, each have a shift that is fitted to measured formation enthalpies.", "The formation energy is relative to fcc Ca, Mn's fitted energy and O₂'s fitted energy.", "In our tests on oxides, the gap in r²SCAN with a U missed measured ones by 0.5 eV on average, and was about as often too wide as too narrow.", "r²SCAN+U can choose the wrong magnetic order, or give one to a crystal that really has none."], "caution": "Some of these results are doubtful; see the notes after them.", "structure": {"origin_choice": 2, "cell": {"a": 6.875, "b": 9.093, "c": 10.583}, "sites": [["Ca", "8a", 0.125, 0.125, 0.125], ["Mn", "16d", 0.5, 0.5, 0.5], ["O", "32h", 0.0234, 0.2909, 0.981]], "relaxed_in": "r²SCAN+U (U = 1.7 eV on Mn)", "before_relaxation": {"source": "a calculated one from the Alexandria database", "space_group": "Fddd", "origin_choice": 2, "cell": {"a": 7.205, "b": 9.159, "c": 10.596}, "sites": [["Ca", "8a", 0.125, 0.125, 0.125], ["Mn", "16d", 0.5, 0.5, 0.5], ["O", "32h", 0.0167, 0.2873, 0.9819]]}}, "values": {"formation_energy_eV_per_atom": -2.419, "energy_above_hull_meV_per_atom": 50, "band_gap_eV": 2.14, "gap_is_direct": true, "least_direct_gap_eV": 2.14, "density_g_per_cm3": 4.3, "volume_Å3_per_atom": 11.81, "magnetic_order": "antiferromagnetic", "kind_of_order_is_decided_in_this_method": true, "net_moment_μB_per_formula_unit": 0.0, "dimensions_of_bonding": 3, "is_polar": false, "nearest_neighbours_Å": {"Mn–O": 1.92, "Ca–O": 2.26}, "neighbours": {"Ca": "8 O (4 at 2.26 and 4 at 2.77 Å)", "Mn": "6 O (2 at 1.92, 2 at 1.93 and 2 at 2.48 Å)", "O": "3 Mn (1 at 1.92, 1 at 1.93 and 1 at 2.48 Å, the nearest two 96° apart) and 2 Ca at 2.26 and 2.77 Å"}, "shortest_distances_of_other_pairs_Å": {"Mn–Mn": 2.85, "Ca–Mn": 3.11, "Ca–Ca": 3.89}, "lowest_mixture_of_other_formulas": [{"formula": "Mn3O4", "space_group": "I4_1/amd", "share_of_atoms": 0.5, "formation_energy_eV_per_atom": -2.061}, {"formula": "Ca2MnO4", "space_group": "I4_1/acd", "share_of_atoms": 0.5, "formation_energy_eV_per_atom": -2.784, "structure_is_from": "the Materials Project"}], "energy_above_that_mixture_meV_per_atom": 3}, "measured": ["Measured on CaMn2O4 (marokite, Pbcm): density 4.64 g/cm³ (measured specific gravity).", "Measured on CaMn2O4 (marokite, Pbcm): density 4.63 g/cm³ (single crystal, X-ray density).", "Measured on CaMn2O4 (Pbcm): volume 10.89 Å³/atom (293 K, diffraction).", "Measured on CaMn2O4 (Pbcm): volume 10.64 Å³/atom (2 K, diffraction)."], "notes_on_the_results": {"notes": ["Through its 8 O, Ca shares faces with 4 Mn, edges with 4 Ca, and corners with 12 Mn. Through its 6 O, Mn shares faces with 2 Ca, edges with 6 Mn, and corners with 6 Ca.", "The crystal lies 50 meV per atom above another structure of this formula, a measured one (COD 9012372) in space group Pbcm. That structure has a formation energy of −2.469 eV per atom and 10.9 Å³ per atom, and is listed with 28 atoms in its primitive cell. On its own mesh of k-points, that structure's gap is 2.2 eV in r²SCAN+U (a full calculation may find another magnetic order, and a gap that differs by about 1 eV).", "Occupations of the d shells' natural orbitals, out of 1 for each spin, with U = 1.7 eV on Mn: Mn, majority 1.00 × 2, 0.99, 0.98, 0.47 and minority 0.27, 0.12, 0.10, 0.08 × 2.", "The electrons with a U may settle in several states, and this is the lowest that a search found in this cell.", "The band gap is direct, at the zone-boundary point k = (0, 1, 0). Here k is in the reciprocal axes of the conventional cell."]}, "run_times": {"relaxation_and_ground_state": ["The learned potential PET-OMat, first guess at the structure, which DFT may not use (14 atoms): 7 s on 4 vCPUs (Intel Xeon).", "r²SCAN+U single point, 15 runs (spin-polarised): from 12 s to 51 s (both of those: 14 atoms, 4×4×4 k-mesh) on 4 vCPUs, summing to 6.8 min.", "r²SCAN+U single point, 2 runs (14 atoms, 256 k-points, spin-polarised): 13 to 16 s each on 16 vCPUs (AMD EPYC).", "r²SCAN+U search for the lowest filling of the orbitals, 2 runs (14 atoms, spin-polarised, light settings): 19 s (16 k-points) and 22 s (3×3×3 k-mesh) on 4 vCPUs.", "r²SCAN+U relaxation, 2 runs (14 atoms, 4×4×4 k-mesh, spin-polarised): 15 s (7 steps) and 17 s (6 steps) on 16 vCPUs (AMD EPYC).", "r²SCAN+U single point with band energies, 3 runs (14 atoms, 256 k-points, spin-polarised): from 12 s (bands at 10 k-points) to 22 s (bands at 89 k-points) on 16 vCPUs (AMD EPYC), summing to 47 s.", "Together these used 59 vCPU-minutes."]}}